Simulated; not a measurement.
{"formula": "Sc2Se", "space_group": "P-3m1", "property": "optical response and colour of a metal", "method": {"name": "r²SCAN", "program": "dft", "known_error": "In our tests on 21 metals, its reflectance near 633 nm missed the measured one by 4 percentage points in the median, but by 19 to 28 in copper, TiN and AuAl₂, and in an earlier test by 38 in VN."}, "notes": ["The spectrum is that of independent particles, without local fields or spin–orbit coupling. The free electrons' damping isn't calculated, but taken as 0.1 eV. The transitions between bands are smeared by 0.1 eV, and their lifetimes, which would smooth peaks and dips, are left out.", "A reflectance is a flat surface's at normal incidence, and the colour is that of its mirror reflection in daylight. They and ε are means over polarisations. The film is free-standing and has that mean ε, and the sunlight is AM1.5G. The sphere is far smaller than the wavelength, and a value for a range is a mean over photon energy.", "These are the figures of the magnetic order that is given, and can change much with that order. The plasma energy and colour can be far off if the moments are false.", "The lowest plasmon is taken as the first energy at which ε₁ rises through zero with an ε₂ under 2, or under 5 if that zero is sharp. The strongest peak of energy loss can lie far higher. Over 8 eV ε₁ often grazes zero, so the plasmon can be many eV wide, and another zero could have counted. Its energy hasn't been tested against measurement.", "The remaining notes are on the crystal's structure and ground state.", "r²SCAN can give a metal moments that are too large, or that the real one lacks, and can choose the wrong order."], "caution": "The crystal's structure or ground state is in some doubt; see the notes after the results.", "structure": {"cell": {"a": 3.615, "c": 6.012}, "sites": [["Sc", "2d", "1/3", "2/3", 0.2882], ["Se", "1a", 0, 0, 0]], "relaxed_in": "r²SCAN", "starting_structure": "a calculated one from the Alexandria database"}, "values": {"unscreened_plasma_energy_of_free_electrons_eV": 1.65, "polarisation_of_plasmon_and_onset": "none, as they are those of the mean ε", "lowest_plasmon_eV": 16.23, "interband_onset_eV": null, "reflectance_percent": {"450 nm": 34, "550 nm": 38, "633 nm": 40, "650 nm": 40}, "permittivity_at_633_nm": {"ε1": 3.1, "ε2": 11}, "interband_ε2": {"0.5 eV": 40, "0.75 eV": 27, "1 eV": 24, "1.25 eV": 18, "1.5 eV": 12, "2 eV": 11, "3 eV": 8.2, "5 eV": 7.1}, "colour_CIELAB": {"L*": 69, "a*": -2, "b*": 5, "C*": 5}, "sunlight_absorbed_by_an_opaque_piece_percent": 56, "daylight_through_a_10_nm_film_percent": 39, "width_of_hyperbolic_range_eV": 0.0, "absorption_of_a_small_sphere_in_water_um2_per_um3": {"400 to 700 nm": 19, "700 to 1350 nm": 8.3}, "mean_interband_ε2_from_800_to_2500_nm": 23}, "ground_state": {"method": "r²SCAN", "program": "dft", "energy_above_hull_meV_per_atom": 60, "magnetic_order": "antiferromagnetic"}, "notes_on_the_results": {"notes": ["The free electrons' plasma energy is 1.65 eV (1.7 across c and 1.6 along c). The mean ε₁ first rises through zero at 0.21 eV, but with an ε₂ of 54 that is too damped to count as a plasmon. The lowest zero that is sharp, or has little loss, is the plasmon at 16.23 eV.", "Up to 8 eV, the mean ε₂ of the transitions between bands has local peaks of 40 at 0.5 eV, 8.7 at 3.9 eV and 5.3 at 6.4 eV. It is already over 1 at 0.3 eV, the lowest energy that is looked at, so no onset is given. A clear window, in which it stays under 1 just above the plasmon, is looked for only where the plasmon lies under 5 eV.", "At 633 nm, depending on the polarisation, it reflects 39% across c and 42% along c, a contrast of 3 points.", "The absorption of a small sphere of it in water has no strong, clear peak between 0.5 and 5 eV, but rises to 67 μm² per μm³ by 5 eV. The sphere's plasmon needs ε₁ near −3.5 and a small ε₂.", "From 6.62 eV to 7.43 eV, ε₁ is negative for one polarisation and positive for another, and that is the widest of several such stretches. But to count as hyperbolic it has to be larger in size than ε₂ in both, and no such range is 0.05 eV wide. Within that stretch it comes nearest at 6.94 eV, where ε is −0.50 + 4.5i across c and 0.67 + 5.7i along c.", "The remaining notes are on the crystal's structure and ground state.", "Another structure of this formula, one built by analogy with a form of Sc₂Te, in space group Pnma, lies 34 meV per atom below the crystal."]}, "run_times": {"this_property": ["r²SCAN single point with independent-particle optics (6 atoms, 1,800 k-points, 98 bands, k·p interpolation between the k-points, spin-polarised): 63 s on 16 vCPUs (AMD EPYC)."]}}